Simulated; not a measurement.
{"formula": "Co2TaAl", "space_group": "Fm-3m", "property": "pair of antisites", "of": {"defect": "Al and Ta on each other's sites", "charge": 0}, "method": {"name": "r²SCAN supercell, relaxed in a fixed cell", "program": "dft", "known_error": "It wasn't checked against measurement; in our tests larger cells changed it by up to 0.52 eV, and may change it by more where the two atoms aren't neighbours or leave their sites."}, "notes": ["Two nearby atoms of unlike elements, from among Al, Co and Ta, were exchanged in a ferromagnetic supercell of 64 atoms that repeats every 10.3 Å, and all atoms were relaxed in the fixed cell.", "The values leave out spin–orbit coupling.", "The remaining notes are on the crystal's structure and ground state.", "r²SCAN can give a metal moments that are too large, or that the real one lacks, and can choose the wrong order."], "values": {"energy_to_exchange_two_nearby_atoms_eV": 1.81}, "structure": {"cell": {"a": 5.921}, "sites": [["Co", "8c", 0.25, 0.25, 0.25], ["Ta", "4a", 0, 0, 0], ["Al", "4b", 0.5, 0.5, 0.5]], "relaxed_in": "r²SCAN", "starting_structure": "a calculated one from the Materials Project"}, "ground_state": {"method": "r²SCAN", "program": "dft", "energy_above_hull_meV_per_atom": 0, "magnetic_order": "ferromagnetic"}, "notes_on_the_results": {"notes": ["The cheapest pair is Al–Ta (2.96 Å), whose exchange takes 1.81 eV.", "The mean distance to the atoms that were nearest to each site goes from 2.56 to 2.55 Å with Ta on Al's site (8 Co) and from 2.56 to 2.56 Å with Al on Ta's site (8 Co).", "A learned potential (PET-OMat) gave DFT its first guess, and found no other low minimum by pushing the atoms around this pair, leaving aside any in which it goes back. Further pairs were relaxed only with that potential, which puts Al–Co (2.56 Å) and Co–Ta (2.56 Å) higher, though it can misrank them."]}, "run_times": {"this_property": ["The learned potential PET-OMat, relaxations of a supercell with an antisite pair (64 atoms, 3 defect positions): 16 s on 16 vCPUs (AMD EPYC).", "r²SCAN relaxation in a fixed cell (64 atoms, 3×3×3 k-mesh, spin-polarised, 4 steps): 5 s on one H100 GPU.", "r²SCAN relaxation in a fixed cell (64 atoms, 3×3×3 k-mesh, spin-polarised, 4 steps): 69 s on 16 vCPUs (Intel Xeon).", "r²SCAN single point, 2 runs (64 atoms, 3×3×3 k-mesh, spin-polarised): 45 to 48 s each on 16 vCPUs (AMD EPYC).", "r²SCAN single point, 2 runs (4 atoms, spin-polarised): 2 s (432 k-points) and 6 s (3,456 k-points) on 4 vCPUs.", "r²SCAN single point (64 atoms, 6×6×6 k-mesh, spin-polarised): 9 s on one H100 GPU.", "Together these used 48 vCPU-minutes and 14 s of an H100.", "Its runs, timed or not, include those on the perfect crystal."]}}